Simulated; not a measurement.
{"formula": "Y2CoPtO6", "space_group": "P2_1/c", "property": "dielectric response", "method": {"name": "r²SCAN+U (U = 2.3 eV on Co) finite displacements for the vibrations and the Born charges, by forces and Berry phases, and HSE06 perturbation theory for the electronic permittivity, at 0 K, in its magnetic order", "program": "dft", "known_error": "In our tests of this method on magnetic insulators in which HSE06 gave a value, most of them with a U, the electronic permittivity was typically 5% from the measured one (12 crystals, whose mean errors reached 10%), and the static one typically 7% (15, many measured at room temperature, whose mean errors reached 21%)."}, "notes": ["Perturbation theory here doesn't take r²SCAN with spin, so the electronic permittivity is HSE06's, on the same structure.", "The indices and the reflectance, at normal incidence, hold well below the gap and above the vibrations, and the polarisability is by Clausius and Mossotti's relation. A single permittivity is a mean over directions, and the single index and the reflectance follow from the mean electronic permittivity. The principal indices are listed lowest first, and the birefringence is their spread.", "Tensors have x along a and y in the plane of a and b, and a Born tensor is that of the atom at its site's listed position, with a row for each direction of the field. An element's sites are numbered in the structure's order.", "The listed frequencies are harmonic, at Γ and transverse, with each degenerate set given once. Stability away from Γ wasn't calculated.", "The values leave out spin–orbit coupling.", "The remaining notes are on the crystal's structure and ground state.", "In our tests on oxides, the gap in r²SCAN with a U missed measured ones by 0.5 eV on average, and was about as often too wide as too narrow.", "r²SCAN+U can choose the wrong magnetic order, or give one to a crystal that really has none."], "values": {"static_permittivity": 15.5, "electronic_permittivity": 5.17, "ionic_permittivity": 10.3, "refractive_index": 2.27, "principal_refractive_indices": [2.249, 2.263, 2.31], "birefringence": 0.061, "reflectance_below_the_gap": 0.151, "electronic_polarisability_Å3_per_formula_unit": 16.1, "static_permittivity_tensor": [[15.7, 0, -0.2], [0, 13.8, 0], [-0.2, 0, 16.8]], "electronic_permittivity_tensor": [[5.1, 0, 0.03], [0, 5.34, 0], [0.03, 0, 5.08]], "born_charges_e": [{"site": "Y", "mean": 3.95, "tensor": [[4.04, 0.2, 0.26], [0.27, 4.1, 0.12], [-0.11, 0.47, 3.71]]}, {"site": "Co", "mean": 2.33, "tensor": [[2.11, 0.2, -0.21], [-0.25, 2.56, 0.22], [0.39, 0.35, 2.31]]}, {"site": "Pt", "mean": 2.5, "tensor": [[2.43, 0.25, 0.11], [-0.07, 2.6, -0.08], [-0.36, -0.12, 2.48]]}, {"site": "O1", "mean": -2.1, "tensor": [[-2.41, 0.44, -0.14], [0.49, -2.13, 0.13], [-0.14, -0.03, -1.74]]}, {"site": "O2", "mean": -2.16, "tensor": [[-1.9, -0.59, -0.37], [-0.36, -2.88, -0.51], [-0.21, -0.32, -1.7]]}, {"site": "O3", "mean": -2.11, "tensor": [[-2.0, 0.37, 0.3], [0.41, -1.66, 0.2], [0.45, 0.14, -2.66]]}], "infrared_active_frequencies_cm-1": [78, 121, 130, 145, 150, 151, 164, 168, 189, 211, 223, 229, 240, 247, 265, 274, 283, 300, 315, 387, 406, 431, 451, 475, 480, 494, 526, 549, 552, 569, 573, 578, 596], "permittivity_that_each_adds": [0.0, 0.67, 0.11, 0.08, 0.0, 0.7, 1.56, 1.7, 0.91, 0.08, 0.17, 0.23, 0.0, 0.17, 0.0, 0.47, 0.19, 0.16, 0.2, 0.49, 0.01, 0.05, 0.32, 0.56, 0.06, 0.16, 0.0, 0.01, 0.44, 0.39, 0.01, 0.29, 0.07], "other_optical_frequencies_cm-1": [128, 129, 139, 146, 174, 219, 259, 262, 269, 309, 319, 323, 394, 414, 436, 444, 452, 501, 571, 577, 588, 611, 618, 619], "highest_polar_longitudinal_frequency_cm-1": 680}, "structure": {"cell": {"a": 5.288, "b": 5.739, "c": 9.284, "beta": 124.87}, "sites": [["Y", "4e", 0.2258, 0.0764, 0.7503], ["Co", "2a", 0, 0, 0], ["Pt", "2d", 0.5, 0, 0.5], ["O", "4e", 0.1267, 0.1884, 0.4406], ["O", "4e", 0.259, 0.6968, 0.4383], ["O", "4e", 0.3762, 0.0493, 0.2518]], "relaxed_in": "r²SCAN+U (U = 2.3 eV on Co)", "starting_structure": "a guess, made by putting other elements into a known structure and scaling its cell"}, "ground_state": {"method": "r²SCAN+U", "program": "dft", "energy_above_hull_meV_per_atom": 28, "magnetic_order": "ferromagnetic"}, "notes_on_the_results": {"notes": ["Of the 10.3 that the ions add to the mean permittivity, 1.70 comes from the vibration at 168 cm⁻¹ (kinetic energy 57% Y, 25% Pt and 10% O), 1.56 from that at 164 cm⁻¹ (61% Y, 18% Pt and 11% Co) and 0.91 from that at 189 cm⁻¹ (51% Y, 33% Pt and 11% Co). The lowest vibration that adds 0.1 or more is at 121 cm⁻¹ (65% Pt, 22% O and 11% Y), and adds 0.67. The polar vibrations' mean frequency, weighted by what each adds and taken over inverse squares, is 196 cm⁻¹.", "The lowest optical vibration's kinetic energy is 41% Y, 34% Pt and 22% O, and the highest one's 100% O.", "The structure's symmetry forbids piezoelectricity.", "For comparison, the crystal was relaxed again and calculated wholly in PBEsol, with a U of 3.32 eV on Co. Its volume there is 1.8% smaller. Its gap on the k-mesh is then 1.76 eV. That gives a mean electronic permittivity of 6.52 and a static one of 17.1, with the lowest vibration at 76 cm⁻¹. That relaxation, and any run in PBEsol with phonons or Berry phases, count in this record's times, but not in its values."]}, "run_times": {"this_property": ["r²SCAN+U finite-difference Γ-point phonons with their ground state (20 atoms, 72 k-points, spin-polarised): 14 min on 16 vCPUs (Intel Xeon).", "r²SCAN+U single point with Berry-phase polarisation, 31 runs (20 atoms, 120 k-points, spin-polarised): 21 s to 1.7 min each on 16 vCPUs (Intel Xeon), summing to 34 min.", "HSE06 single point (20 atoms, 24 k-points, spin-polarised): 9.0 min on 16 vCPUs (Intel Xeon).", "HSE06 DFPT permittivity and Born charges with their ground state (20 atoms, 24 k-points, further k-points of its own for the field's response, spin-polarised): 4.7 min on 32 vCPUs (Intel Xeon).", "PBEsol+U single point, 4 runs (20 atoms, spin-polarised): from 15 s (24 k-points, light settings) to 41 s (48 k-points) on 4 vCPUs (Intel Xeon), summing to 1.8 min.", "PBEsol+U single point (20 atoms, 180 k-points, spin-polarised): 33 s on 16 vCPUs (Intel Xeon).", "PBEsol+U search for the lowest filling of the orbitals, 2 runs (20 atoms, 12 k-points, spin-polarised, light settings): 19 s to 1.7 min each on 4 vCPUs (Intel Xeon).", "PBEsol+U relaxation (20 atoms, 48 k-points, spin-polarised, 6 steps): 21 s on 16 vCPUs (Intel Xeon).", "PBEsol+U single point with band energies, 2 runs (20 atoms, 180 k-points, spin-polarised): 26 s (bands at 25 k-points) and 28 s (bands at 100 k-points) on 16 vCPUs (Intel Xeon).", "PBEsol+U DFPT Γ-point phonons, permittivity and Born charges with their ground state (20 atoms, 72 k-points, 384-point k-mesh for the field's response in a reduced basis, spin-polarised): 37 min on 16 vCPUs (Intel Xeon).", "Together these used 28 vCPU-hours."]}}